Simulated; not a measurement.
{"formula": "La2RuAu", "space_group": "Amm2", "property": "Mössbauer parameters", "of": {"nucleus": "197Au"}, "method": {"name": "r²SCAN", "program": "dft", "known_error": "Those of linear gold(I) were 11 to 38% too small, and those of square-planar gold(III) up to 1.9 mm/s off, most of all where the measured one is near zero."}, "notes": ["Spin–orbit coupling is left out, which can move the gradients at and beside Au. In our tests it moved some heavy elements' by next to nothing, and Bi's in Bi₂Se₃ by over half.", "The line was fitted to shifts from −1.47 to +2.45 mm/s, so one outside that range may be further off."], "structure": {"cell": {"a": 4.4, "b": 4.203, "c": 11.117}, "sites": [["La", "2a", 0, 0, 0], ["La", "2b", 0.5, 0, 0.2969], ["Ru", "2a", 0, 0, 0.7882], ["Au", "2b", 0.5, 0, 0.5878]], "relaxed_in": "r²SCAN", "starting_structure": "a calculated one from the Open Quantum Materials Database"}, "values": {"sites": {"Au": {"isomer_shift_mm_per_s": null, "quadrupole_splitting_mm_per_s": 2.28, "Vzz_1e21_V_per_m2": 20.6, "asymmetry": 0.49, "Vzz_axis": "along b"}}}, "ground_state": {"method": "r²SCAN", "program": "dft", "energy_above_hull_meV_per_atom": 3, "magnetic_order": "none"}, "notes_on_the_results": {"notes": ["The parameters are for atoms at rest. Velocities are for the γ ray of 77.3 keV. The splitting has the sign of eQVzz, for the ground level's tabulated quadrupole moment Q of +547 mb (Stone, IAEA, INDC(NDS)-0833, 2021).", "At Au the isomer shift comes out as +7.64 mm/s.", "By Löwdin's projections in the DFT code, Au's d orbitals hold 9.59 electrons, and dxy + dx²−y² − (dxz + dyz)/2 − dz² is 0.00, with z along the axis of Vzz. These counts move charge from anions to cations, so they compare only between sites with like neighbours, and to about 0.03 electron. A positive imbalance makes Vzz more positive, but uneven p orbitals, which aren't counted, often outweigh it.", "The isomer shift is against a source in Pt, from the density at the nucleus by a straight line that is fitted to the measured shifts of 12 sites. It misses those by nearly a fifth of their range, so the shift isn't given as a value."]}, "run_times": {"this_property": ["r²SCAN single point with electric field gradients (4 atoms, 10,164 k-points): 87 s on 16 vCPUs (Intel Xeon).", "r²SCAN single point with electric field gradients on a coarser k-mesh as a check (4 atoms, 3,840 k-points): 2.7 min on 4 vCPUs (Intel Xeon).", "r²SCAN single point (4 atoms, 2,112 k-points): 50 s on 4 vCPUs (AMD EPYC).", "Together these used 37 vCPU-minutes."]}}